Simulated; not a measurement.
{"formula": "Ba3Au2Zn2Sb4", "space_group": "P-3m1", "property": "optical response and colour of a metal", "method": {"name": "r²SCAN+rVV10", "program": "dft", "known_error": "In our tests on 21 metals, its reflectance near 633 nm missed the measured one by 4 percentage points in the median, but by 19 to 28 in copper, TiN and AuAl₂, and in an earlier test by 38 in VN."}, "notes": ["The spectrum is that of independent particles, without local fields or spin–orbit coupling. The free electrons' damping isn't calculated, but taken as 0.1 eV. The transitions between bands are smeared by 0.1 eV, and their lifetimes, which would smooth peaks and dips, are left out.", "A reflectance is a flat surface's at normal incidence, and the colour is that of its mirror reflection in daylight. They and ε are means over polarisations. The film is free-standing and has that mean ε, and the sunlight is AM1.5G. The sphere is far smaller than the wavelength, and a value for a range is a mean over photon energy. The dip is the lowest clear local minimum from 390 to 750 nm, and its place is only rough."], "caution": "Some of these results are doubtful; see the notes after them.", "values": {"unscreened_plasma_energy_of_free_electrons_eV": null, "polarisation_of_plasmon_and_onset": "none, as they are those of the mean ε", "lowest_plasmon_eV": null, "interband_onset_eV": null, "reflectance_percent": {"450 nm": 42, "550 nm": 45, "633 nm": 50, "650 nm": 50}, "permittivity_at_633_nm": {"ε1": 14, "ε2": 22}, "dip_in_reflectance": {"wavelength_nm": 400, "reflectance_percent": 39}, "interband_ε2": {"0.5 eV": 8.1, "0.75 eV": 5.3, "1 eV": 4.5, "1.25 eV": 3.6, "1.5 eV": 6.2, "2 eV": 21, "3 eV": 12, "5 eV": 8.2}, "colour_CIELAB": {"L*": 73, "a*": 4, "b*": 5, "C*": 6}, "sunlight_absorbed_by_an_opaque_piece_percent": 59, "daylight_through_a_10_nm_film_percent": 27, "width_of_hyperbolic_range_eV": 0.0, "absorption_of_a_small_sphere_in_water_um2_per_um3": {"400 to 700 nm": 12, "700 to 1350 nm": 1.7}, "mean_interband_ε2_from_800_to_2500_nm": 5.2}, "structure": {"cell": {"a": 4.702, "c": 17.201}, "sites": [["Ba", "1a", 0, 0, 0], ["Ba", "2c", 0, 0, 0.2748], ["Au", "2d", "1/3", "2/3", 0.1382], ["Zn", "2d", "1/3", "2/3", 0.5619], ["Sb", "2d", "1/3", "2/3", 0.4016], ["Sb", "2d", "1/3", "2/3", 0.8634]], "relaxed_in": "r²SCAN+rVV10", "starting_structure": "a calculated one, made by putting other elements into a structure from the Materials Project or the Crystallography Open Database and relaxing it with the learned potential PET-OMat"}, "ground_state": {"method": "r²SCAN+rVV10", "program": "dft", "energy_above_hull_meV_per_atom": 33, "magnetic_order": "none"}, "notes_on_the_results": {"notes": ["In this method it is a semimetal, whose few free carriers depend on how the Fermi level is smeared. Their plasma energy comes out about 1.2 eV (1.4 across c and 0.1 along c), which is too rough to count as a value, and the plasmon gets none either.", "Up to 8 eV, the mean ε₂ of the transitions between bands has a local peak of 21 at 2.0 eV. It is already over 1 at 0.3 eV, the lowest energy that is looked at, so no onset is given.", "At 633 nm, depending on the polarisation, it reflects 51% across c and 48% along c, a contrast of 2 points by the unrounded values.", "The absorption of a small sphere of it in water has no strong, clear peak between 0.5 and 5 eV, but rises to 68 μm² per μm³ by 5 eV. The sphere's plasmon needs ε₁ near −3.5 and a small ε₂.", "From 3.92 eV to 4.86 eV, ε₁ is negative for one polarisation and positive for another. But to count as hyperbolic it has to be larger in size than ε₂ in both, and no such range is 0.05 eV wide. Within that stretch it comes nearest at 4.64 eV, where ε is −2.8 + 9.0i across c and 3.2 + 11i along c.", "The remaining notes are on the crystal's structure and ground state.", "The ground state's bands, in r²SCAN+rVV10, touch or overlap only slightly, and that functional can close a real gap."]}, "run_times": {"this_property": ["r²SCAN+rVV10 single point with independent-particle optics (11 atoms, 225 k-points, 180 bands, k·p interpolation between the k-points): 2.4 min on 4 vCPUs (AMD EPYC)."]}}